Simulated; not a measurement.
{"formula": "Cu2InAlS4", "space_group": "I-4", "property": "point defect", "of": {"defect": "N on S's site"}, "method": {"name": "r²SCAN supercell at one k-point, searched from several starting structures in PBEsol, corrected for its size, and set against HSE06's band edges", "program": "VASP 6.6.1, with our DFT code for the band edges and the permittivity, and pydefect 0.10.1 for the correction", "known_error": "Twenty-four acceptors' levels were 0.26 eV from measured ones on average, and mostly too deep; formation energies were 0.5 eV off for Schottky and Frenkel pairs, nearly all in halides, and a like calculation of neutral oxygen vacancies was 0.8 eV off."}, "notes": ["Charges from +1 to −1 were calculated, in a supercell of 48 atoms whose images lie 10.1 Å apart. There, at one mean-value k-point, away from Γ, VASP relaxed eight defect structures with PBEsol, and then, with r²SCAN, the best at each charge that the defect held. A relaxation stops, often at its first step in the second functional, once it is predicted to gain under 4 meV more in the first or 8 meV in the second, and that gain is counted. One that runs out of steps may have up to 50 meV left. The size correction (after Kumagai and Oba) uses a static permittivity of 9.2 to 9.7 by axis.", "Only the nearest neighbours are listed, so longer bonds may be left out.", "The remaining notes are on the crystal's structure and ground state.", "r²SCAN puts Cu's and Ag's filled d levels too high, so such a compound's gap is typically 0.6 to 1.1 eV too narrow, and can close."], "caution": "Some of these results are doubtful; see the notes after them.", "structure": {"cell": {"a": 5.406, "c": 10.805}, "sites": [["Cu", "2a", 0, 0, 0], ["Cu", "2c", 0, 0.5, 0.25], ["In", "2b", 0, 0, 0.5], ["Al", "2d", 0, 0.5, 0.75], ["S", "8g", 0.2319, 0.2399, 0.8674]], "relaxed_in": "r²SCAN", "starting_structure": "a calculated one from the Materials Project"}, "values": {"stable_charges": null, "transition_levels": null, "formation_energy_with_fermi_level_at_valence_band_top_eV": null, "formation_energy_with_fermi_level_in_mid_gap_eV": null}, "ground_state": {"method": "r²SCAN", "program": "our DFT code", "energy_above_hull_meV_per_atom": 5, "magnetic_order": "none"}, "notes_on_the_results": {"notes": ["The band edges are HSE06's, by our DFT code, 2.1 eV apart. Aligned by the mean electrostatic potential, HSE06's valence-band top lies 0.77 eV below r²SCAN's, and its conduction-band bottom 0.10 eV above r²SCAN's, whose gap is 1.19 eV with the supercell's settings. Unless it is said below, a deep level stays put while those edges move, so its depth changes by that edge's shift.", "The defect's levels aren't settled, since at a charge of +1 the whole cell rearranged. Started from the same rearrangement, the perfect supercell gains nothing that matters in PBEsol, so the rearrangement is the defect's own, and reaches too far for this cell.", "The study goes on without counting those runs of the defect, so none of the numbers below is settled. That leaves no calculated state at a charge of +1, though one there may be stable. It may lie far lower, so any formation energy below may be far too high, and any charge beyond those that were calculated is a guess. As the Fermi level rises through the gap, the defect's charge goes from 0 to −1. (0/−1) lies 1.00 eV above the valence-band top and 1.07 eV below the conduction-band bottom. But one of the defect's orbitals is on the border between those that move with their band edge and those that don't, which leaves its acceptor level (between 0.65 and 1.00 eV above the valence-band top) and its deepest level (between 0.65 and 1.00 eV from the nearer band edge) unsettled.", "At a charge of −1, it has 1 Al at 1.82 Å, 2 Cu at 1.98 Å and 1 In at 2.11 Å, where S had 1 Al at 2.27 Å, 2 Cu at 2.31 Å and 1 In at 2.48 Å. At a charge of 0, with one unpaired electron and 53% of the atoms' spin on two Cu and one N, it has 1 Al at 1.83 Å, 2 Cu at 1.98 Å and 1 In at 2.12 Å, where S had 1 Al at 2.27 Å, 2 Cu at 2.31 Å and 1 In at 2.48 Å.", "Formation energy, not settled: 2.20 eV with the Fermi level in mid-gap (2.23 eV at the valence-band top and 1.16 eV at the conduction-band bottom), under the conditions of growth that favour the defect most, with chemical potentials, counted from the elements at 0 K, of −1.03 eV for N and −0.83 eV for S, in equilibrium with elemental Cu, N₂ gas at 1000 K and 1 bar, solid CuAlS₂ from the Materials Project and solid AlN from the Materials Project. These energies put the crystal 5 meV per atom above its competing phases of other formulas, which is within the functional's error, so it is taken as level with them, which narrows the chemical potentials' range or fixes them.", "At a charge of 0 the defect can capture an electron from the conduction-band bottom, which frees 1.07 eV. Its luminescence isn't settled, since its level (0/−1) turns on whether one of its orbitals moves with a band edge, which is in doubt, so these numbers are only for information. The atoms then move, by 1.1 amu^½ Å in mass-weighted distance, and give 0.11 eV to phonons, so the emission peaks at 0.96 eV. Of that relaxation, 0.07 eV is the correction for the cell's size, mostly for the ions' polarisation beyond it. The motion and its forces are only those within the cell. They relax too little within the cell for the phonons' energy to be told from noise, but by a classical estimate the band is 0.18 eV wide at half its height at 300 K. As it came, that energy is 40 meV, for a Huang–Rhys factor of 2.7, which is only for information. The two states' parabolas cross 2.1 eV up, which is the classical barrier to capture without light. Any error in HSE06's gap passes into these energies.", "At a charge of +1 at least one starting structure didn't settle, or rearranged the whole cell, and is left out.", "These further numbers aren't settled. A state at a charge of +1 isn't counted, since the whole cell rearranged. If it is counted, then by r²SCAN's own states, at +1, 0 and −1, the uncounted state at a charge of +1 misses being stable by 2.15 eV."]}, "run_times": {"this_property": ["Our DFT code, r²SCAN single point (8 atoms, 75 k-points): 6 s on 4 vCPUs (Intel Xeon 6975P-C).", "Our DFT code, HSE06 single point (8 atoms, 5×5×5 k-mesh): 42 s on 16 vCPUs (AMD EPYC).", "Our DFT code, r²SCAN single point with band energies (8 atoms, 128 k-points, bands at 4 k-points): 8 s on 4 vCPUs (AMD EPYC).", "Our DFT code, r²SCAN DFPT Γ-point phonons, permittivity and Born charges with their ground state (8 atoms, 128 k-points, further k-points of its own for the field's response): 32 s on 16 vCPUs (AMD EPYC 9R45).", "pydefect, finite-size charge corrections, 15 runs: 2 to 4 s each on 4 vCPUs (AMD EPYC), summing to 41 s.", "Its runs, timed or not, include those on the perfect crystal, and any on an element, but not those behind its hull of competing phases."]}}